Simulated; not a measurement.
{"material": "Ti2Rh", "space_group": "I4/mmm (139)", "method": "Plane-wave PAW DFT in our DFT code, on a perfect, fully ordered crystal, which may really be disordered, or stable only at another pressure or temperature. The main method, r²SCAN, relaxed it at 0 K within its space group, and searched its primitive cell for a lower electronic or magnetic state. Its Fermi surface is in r²SCAN, PBEsol, LAK (the meta-GGA of Lebeda, Aschebrock and Kümmel), HSE06 and r²SCAN with spin–orbit coupling, all from that structure and any moments, with no further search. Spin–orbit coupling is left out unless it's named. The interpolated bands were cut into sheets at a row of energies, for a thermal mean at 295 K, and Chambers's formula was summed over the electrons' semiclassical orbits on them, without magnetic breakdown. Except in any section on phonons, the scattering isn't calculated. Every state is assumed to have either the same mean free path λ or the same relaxation time, whose size then cancels from the weak-field Hall coefficient.", "definitions": "The Hall tensor R is that of E = (R B) × J, and is negative for electrons. Its mean is a third of its trace. The Hall density is 1/|eR|, from that mean, and counts the carriers only for a single round pocket. ρλ is the resistivity times an equal path, and its mean is that of the mean conductivity. The Hall mobility is the size of the mean R over the mean resistivity, so in an anisotropic metal it mixes directions. It's left out where the anisotropy is extreme, or puts it above the mobility for every choice of axes. The ballistic conductance is per area of the named plane. x lies along a, y in the plane of a and b, and z at right angles to both.", "tests": "Our tests, as shares of a Hall tensor's largest component (or of 0.5e-10 m³/C, if that is more), for assumed scattering: in the main method, finer meshes and sheets moved about 4,000 metals' tensors at 0 K by a median 0.3%, about one in 100 by over 10%, and the worst by 56%. Our own sum over the triangles stands in for the orbits where the usual sheets failed, where ρλ differs over tenfold between directions, or where the tensors at 0 and 295 K lie very far apart. In PBEsol, VASP with BoltzTraP2 repeated 131 cells of up to 8 atoms within a median 2.5% for equal paths and 5% for equal times, though a tenth were over about 20% off, and the worst 73%. The finer settings moved the mean transverse magnetoresistance at 100 T nm by a median 0.3% of itself and up to 20%, where it's over 0.001%. HSE06's k-mesh is twice as coarse as the others', and neither it nor the phonons' meshes were tested.", "lab_check": "Our Hall coefficients missed their lab check, which was fixed beforehand for equal paths. In 15 nonmagnetic compounds at room temperature, two of them silicides and none an aluminide, the main method's differed from the measured ones by a median 59%, with one sign wrong, and 5 of 14 elements' signs were wrong too. For equal times the compounds' differed by 57%, with no sign wrong. With the phonons' own scattering they differed by 39%, with no sign wrong, in the 14 that gave a value. Most of the measurements are of films or were read off figures, and three doubtful ones were left out. Other studies of three of our worst misses, which we looked for only afterwards, differ from those used by up to tenfold and lie nearer to ours, so these figures may overstate our errors up to twofold.", "series": ["The Rh–Ti system: Hall coefficients", "Crystals in I4/mmm with 2 Ti and 1 X in the primitive cell: Hall coefficients"], "with_the_phonons'_scattering": {"method": "The linearised Boltzmann equation was solved at 295 K, at each functional's own 0 K lattice and without spin–orbit coupling, with harmonic phonons and their couplings from density-functional perturbation theory. It leaves out thermal expansion, anharmonicity, defects and all other scattering. The mean free path is ρλ over the resistivity, averaged over three axes.", "by_method": {"r²SCAN": {"Hall_coefficient_1e-10_m3_C": {"field along a": -0.698, "field along c": 4.76, "mean": 1.12}, "resistivity_uohm_cm": {"along a": 8.08, "along c": 15.8, "mean": 9.65}, "mean_free_path_nm": 15.3, "Hall_mobility_cm2_V_s": 12.0, "cell_lengths_A": [3.05, 3.05, 9.811]}, "PBEsol": {"Hall_coefficient_1e-10_m3_C": {"field along a": -0.009, "field along c": 4.39, "mean": 1.46}, "resistivity_uohm_cm": {"along a": 8.13, "along c": 14.4, "mean": 9.52}, "mean_free_path_nm": 14.9, "Hall_mobility_cm2_V_s": 15.0, "cell_lengths_A": [3.033, 3.033, 9.686]}, "RPBE": {"Hall_coefficient_1e-10_m3_C": {"field along a": -0.218, "field along c": 5.04, "mean": 1.53}, "resistivity_uohm_cm": {"along a": 9.59, "along c": 17.6, "mean": 11.3}, "mean_free_path_nm": 13.3, "Hall_mobility_cm2_V_s": 14.0, "cell_lengths_A": [3.091, 3.091, 9.931]}}, "the_resistivity's_lab_check": "This method missed its lab check. At room temperature the main method differed from the measured phonon-limited resistivities of 10 compounds by a factor of 1.6 on average (7 too low). Studies of one compound can differ by 70%. It differed from 16 less certain values, most of which include defects' resistance, by a factor of 1.9 on average (15 too low)."}, "Hall_coefficient_at_295_K_for_assumed_scattering_1e-10_m3_C": {"r²SCAN": {"equal_mean_free_paths": {"field along a": -0.854, "field along c": 4.04, "mean": 0.777}, "equal_relaxation_times": {"field along a": -0.596, "field along c": 4.45, "mean": 1.08}}, "PBEsol": {"equal_mean_free_paths": {"field along a": -0.692, "field along c": 3.66, "mean": 0.759}, "equal_relaxation_times": {"field along a": -0.322, "field along c": 4.22, "mean": 1.19}}, "LAK": {"equal_mean_free_paths": {"field along a": -1.07, "field along c": 4.55, "mean": 0.805}, "equal_relaxation_times": {"field along a": -0.984, "field along c": 4.79, "mean": 0.941}}, "HSE06": {"equal_mean_free_paths": {"field along a": -1.08, "field along c": 4.45, "mean": 0.766}, "equal_relaxation_times": {"field along a": -0.709, "field along c": 4.5, "mean": 1.03}}, "r²SCAN with spin–orbit coupling": {"equal_mean_free_paths": {"field along a": -0.861, "field along c": 4.04, "mean": 0.774}, "equal_relaxation_times": {"field along a": -0.607, "field along c": 4.43, "mean": 1.07}}}, "its_mean_for_equal_paths": {"sign": "All 5 methods with a value have it positive, though they share that assumption.", "range_across_methods_1e-10_m3_C": 0.046, "as_percent_of_their_mean_size": 5.9}, "from_that_mean": {"r²SCAN": {"sign": "as of holes", "Hall_density_1e22_per_cm3": 8.03, "Hall_density_per_atom": 1.22, "Hall_mobility_for_each_nm_of_path_cm2_V_s": 0.519}, "PBEsol": {"sign": "as of holes", "Hall_density_1e22_per_cm3": 8.23, "Hall_density_per_atom": 1.25, "Hall_mobility_for_each_nm_of_path_cm2_V_s": 0.518}, "LAK": {"sign": "as of holes", "Hall_density_1e22_per_cm3": 7.75, "Hall_density_per_atom": 1.18, "Hall_mobility_for_each_nm_of_path_cm2_V_s": 0.525}, "HSE06": {"sign": "as of holes", "Hall_density_1e22_per_cm3": 8.15, "Hall_density_per_atom": 1.24, "Hall_mobility_for_each_nm_of_path_cm2_V_s": 0.491}, "r²SCAN with spin–orbit coupling": {"sign": "as of holes", "Hall_density_1e22_per_cm3": 8.06, "Hall_density_per_atom": 1.23, "Hall_mobility_for_each_nm_of_path_cm2_V_s": 0.516}}, "by_band_in_r²SCAN_for_equal_paths": {"about": "The bands near the Fermi level, upwards in energy, but for those with next to no part. Two that a screw axis sticks together on a face of the zone count as one.", "bands": [{"percent_of_the_conductivity": 100.0, "part_of_the_mean_Hall_coefficient_1e-10_m3_C": 0.78}]}, "magnetoresistance": {"about": "The rise of the resistivity in a field, in % and to no finer than 0.001, for equal paths. It depends only on the field times the path. A mean is over fields and currents along x, y and z. These values have no lab check.", "transverse_mean": {"r²SCAN": {"100 T nm": 0.44, "1000 T nm": 19.0}, "PBEsol": {"100 T nm": 0.45, "1000 T nm": 20.0}, "LAK": {"100 T nm": 0.43, "1000 T nm": 19.0}, "HSE06": {"100 T nm": 0.42, "1000 T nm": 19.0}, "r²SCAN with spin–orbit coupling": {"100 T nm": 0.44, "1000 T nm": 19.0}}, "longitudinal_mean": {"r²SCAN": {"100 T nm": 0.22, "1000 T nm": 11.0}, "PBEsol": {"100 T nm": 0.23, "1000 T nm": 11.0}, "LAK": {"100 T nm": 0.22, "1000 T nm": 11.0}, "HSE06": {"100 T nm": 0.22, "1000 T nm": 11.0}, "r²SCAN with spin–orbit coupling": {"100 T nm": 0.22, "1000 T nm": 11.0}}, "in_r²SCAN_at_100_T_nm": {"field along x": {"current along x": 0.17, "current along y": 0.19, "current along z": 0.43}, "field along y": {"current along x": 0.19, "current along y": 0.17, "current along z": 0.43}, "field along z": {"current along x": 0.71, "current along y": 0.71, "current along z": 0.33}}}, "Fermi_surface": {"r²SCAN": {"rho_lambda_1e-16_ohm_m2": {"along a": 12.9, "along c": 22.1, "mean": 15.0}, "mean_speed_1e5_m_s": 4.89, "ballistic_conductance_1e15_S_m2": {"(001)": 0.404, "(100)": 0.584, "(110)": 0.508, "(101)": 0.564, "(111)": 0.511}}, "PBEsol": {"rho_lambda_1e-16_ohm_m2": {"along a": 12.7, "along c": 20.9, "mean": 14.6}, "mean_speed_1e5_m_s": 4.61, "ballistic_conductance_1e15_S_m2": {"(001)": 0.423, "(100)": 0.593, "(110)": 0.519, "(101)": 0.573, "(111)": 0.523}}, "LAK": {"rho_lambda_1e-16_ohm_m2": {"along a": 13.1, "along c": 23.1, "mean": 15.3}, "mean_speed_1e5_m_s": 4.98, "ballistic_conductance_1e15_S_m2": {"(001)": 0.387, "(100)": 0.573, "(110)": 0.497, "(101)": 0.553, "(111)": 0.499}}, "HSE06": {"rho_lambda_1e-16_ohm_m2": {"along a": 13.1, "along c": 25.0, "mean": 15.6}, "mean_speed_1e5_m_s": 5.85, "ballistic_conductance_1e15_S_m2": {"(001)": 0.367, "(100)": 0.57, "(110)": 0.493, "(101)": 0.549, "(111)": 0.495}}, "r²SCAN with spin–orbit coupling": {"rho_lambda_1e-16_ohm_m2": {"along a": 12.9, "along c": 22.2, "mean": 15.0}, "mean_speed_1e5_m_s": 4.88, "ballistic_conductance_1e15_S_m2": {"(001)": 0.402, "(100)": 0.584, "(110)": 0.508, "(101)": 0.564, "(111)": 0.511}}}, "at_0_K": {"Hall_coefficient_1e-10_m3_C": {"r²SCAN": {"equal_mean_free_paths": {"field along a": -0.859, "field along c": 4.03, "mean": 0.772}, "equal_relaxation_times": {"field along a": -0.607, "field along c": 4.46, "mean": 1.08}}}, "largest_change_of_a_component_with_finer_meshes_and_sheets_in_r²SCAN": {"equal_mean_free_paths": {"1e-10_m3_C": 0.001, "percent_of_the_largest_component": 0.0}, "equal_relaxation_times": {"1e-10_m3_C": 0.003, "percent_of_the_largest_component": 0.1}}}, "copper_calculated_likewise": {"Hall_coefficient_at_295_K_1e-10_m3_C": {"with_the_phonons'_scattering": {"r²SCAN": -0.399, "PBEsol": -0.389, "RPBE": -0.477}, "equal_mean_free_paths": {"r²SCAN": -0.357, "PBEsol": -0.358, "LAK": -0.35, "HSE06": -0.375}, "equal_relaxation_times": {"r²SCAN": -0.452, "PBEsol": -0.453, "LAK": -0.444, "HSE06": -0.472}}, "transverse_magnetoresistance_at_100_T_nm_percent": {"r²SCAN": 0.027, "PBEsol": 0.027, "LAK": 0.027, "HSE06": 0.028}}, "structure_in_r²SCAN": {"conventional_cell": {"lengths_A": [3.0495, 3.0495, 9.8109], "angles_deg": [90.0, 90.0, 90.0]}, "primitive_vectors_A": [[-1.5248, 1.5248, 4.9054], [1.5248, -1.5248, 4.9054], [1.5248, 1.5248, -4.9054]], "fractional_sites": [["Ti", 0.3384, 0.3384, 0.0], ["Ti", 0.6616, 0.6616, 0.0], ["Rh", 0.0, 0.0, 0.0]]}, "run_times": ["r²SCAN relaxation of the crystal, with a search for lower electronic states, in our DFT code (3 atoms): 268 s on 32 vCPUs (AMD EPYC 9755).", "r²SCAN Fermi sheets at 295 K, with their orbits in a magnetic field, in our DFT code (3 atoms): 62 s on 16 vCPUs (Intel Xeon).", "r²SCAN Fermi sheets at 0 K, with their orbits in a magnetic field, in our DFT code, 2 runs (3 atoms): 22 to 32 s each on 16 vCPUs (AMD EPYC).", "PBEsol Fermi sheets at 295 K, with their orbits in a magnetic field, in our DFT code (3 atoms): 43 s on 16 vCPUs (AMD EPYC).", "LAK Fermi sheets at 295 K, with their orbits in a magnetic field, in our DFT code (3 atoms): 68 s on 16 vCPUs (Intel Xeon).", "HSE06 Fermi sheets at 295 K, with their orbits in a magnetic field, in our DFT code (3 atoms): 43 s on 16 vCPUs (AMD EPYC).", "r²SCAN with spin–orbit coupling Fermi sheets at 295 K, with their orbits in a magnetic field, in our DFT code (3 atoms): 76 s on 16 vCPUs (Intel Xeon).", "r²SCAN phonons and their Hall coefficient, in our DFT code (3 atoms): 767 s on 32 vCPUs (AMD EPYC).", "PBEsol relaxation of the crystal, with a search for lower electronic states, in our DFT code (3 atoms): 344 s on 32 vCPUs (Intel Xeon).", "PBEsol phonons and their Hall coefficient, in our DFT code (3 atoms): 544 s on 32 vCPUs (AMD EPYC).", "RPBE relaxation of the crystal, with a search for lower electronic states, in our DFT code (3 atoms): 282 s on 32 vCPUs (AMD EPYC 9755).", "RPBE phonons and their Hall coefficient, in our DFT code (3 atoms): 1,207 s on 32 vCPUs (AMD EPYC 9755)."]}